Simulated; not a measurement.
{"formula": "SrCu6Sb4", "space_group": "P-6", "property": "Bader charges", "method": {"name": "r²SCAN, with Bader's analysis of the density", "program": "our DFT code", "known_error": "In our tests on over 100 crystals, our DFT code's and VASP's mean charges of an element differed by 0.01 e in the median, and by about 0.3 e at most, in perchlorates, where our DFT code's match a calculation with all the electrons."}, "notes": ["Sites are numbered by element in the order of the structure's list, and are given only where an element's atoms differ by 0.05 e or more.", "A Bader charge is not an oxidation state: in a salt it's usually smaller, and in an alloy it also counts how the atoms share the space.", "Our own script averages the atoms' charges, and gives any maximum of the density on a bond between two like atoms of a non-metal or metalloid to those atoms.", "Electrons between the atoms, as in an electride, count as an atom's unless the density has a maximum there.", "The values leave out spin–orbit coupling."], "structure": {"cell": {"a": 7.618, "c": 4.129}, "sites": [["Sr", "1a", 0, 0, 0], ["Cu", "3j", 0.4938, 0.1159, 0], ["Cu", "3k", 0.1088, 0.4118, 0.5], ["Sb", "1c", "1/3", "2/3", 0], ["Sb", "3k", 0.3758, 0.2814, 0.5]], "relaxed_in": "r²SCAN", "starting_structure": "a calculated one from the Alexandria database"}, "values": {"mean_charges_e": {"Sr": 1.37, "Cu": -0.04, "Sb": -0.28}, "charges_of_unlike_sites_e": {"Cu1": 0.0, "Cu2": -0.08, "Sb1": -0.11, "Sb2": -0.33}, "mean_basin_volumes_Å3": {"Sr": 18.6, "Cu": 14.4, "Sb": 25.6}}, "ground_state": {"method": "r²SCAN", "program": "our DFT code", "energy_above_hull_meV_per_atom": 126, "magnetic_order": "none"}, "run_times": {"this_property": ["Our DFT code, r²SCAN single point with Bader charges (11 atoms, 588 k-points): 1.8 min on 4 vCPUs (Intel Xeon)."]}}